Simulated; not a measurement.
{"formula": "Gd2Cu(SO4)2(TeO3)2", "space_group": "P-1", "property": "surface energy and band edges", "of": {"face": "(0 1 1)", "termination": "half a plane of O, with O at 1.12 Å, half a plane of S at 1.23 Å, O at 1.51 Å, half a plane of O at 2.40 Å and Gd at 3.05 Å beneath it as cut"}, "method": {"name": "r²SCAN on a slab, with HSE06 for the band edges that are marked so", "program": "dft", "known_error": "Magnets with a gap are untested, and on ten faces of other crystals ionisation energies were on average 0.8 eV too low in r²SCAN and 0.4 eV off in HSE06, and up to 1.7 and 1.1 too low."}, "notes": ["The slab was started in the crystal's magnetic order, and no other was tried at the face.", "The moments are sizes, for each element's outermost atoms, however deep those lie. Each is within a sphere whose radius is about 0.4 of its atom's shortest bond, so a change in that bond at the face changes the value by that alone.", "The cut isn't flat, but goes round some atoms.", "The cut breaks 4.7 Cu–O (2.33 Å) and 4.7 Gd–O (2.45 Å) bonds per nm², for the two new faces together.", "The slab's atoms weren't shaken in DFT, so any distortion that orders the orbitals at the face may have been missed. In our tests with a U on six faces whose ions have a choice of orbitals, shaking lowered two surface energies, by 12 and 23%.", "The slab is bare and stoichiometric. A learned potential (PET-OMat, with Tb for Gd) chose its cut and starting positions, from which r²SCAN relaxed it, with its middle held. A reconstruction may have been missed.", "The values leave out spin–orbit coupling.", "The remaining notes are on the crystal's structure and ground state.", "r²SCAN can choose the wrong magnetic order, or give one to a crystal that really has none."], "caution": "The crystal's structure or ground state is in some doubt; see the notes after the results.", "values": {"surface_energy_J_per_m2": 0.49, "ionisation_energy_eV": 8.61, "electron_affinity_eV": 6.89, "ionisation_energy_hse06_eV": 10.15, "electron_affinity_hse06_eV": 5.78, "gap_at_face_eV": 1.72, "tensile_surface_stress_averaged_over_directions_N_per_m": 0.4, "outer_atoms_move_out_from_slab_middle_A": {"O": -0.13}, "moment_within_spheres_of_topmost_atoms_μB": {"Gd": 6.84, "Cu": 0.67}, "their_moment_within_spheres_in_the_crystal_μB": {"Gd": 6.87, "Cu": 0.69}}, "structure": {"cell": {"a": 5.19, "b": 7.913, "c": 8.203, "alpha": 62.19, "beta": 74.17, "gamma": 85.37}, "sites": [["Gd", "2i", 0.0676, 0.25, 0.5203], ["Cu", "1a", 0, 0, 0], ["Te", "2i", 0.4923, 0.7298, 0.1504], ["S", "2i", 0.256, 0.7452, 0.753], ["O", "2i", 0.1387, 0.7444, 0.9365], ["O", "2i", 0.1493, 0.5835, 0.7422], ["O", "2i", 0.1791, 0.9191, 0.595], ["O", "2i", 0.2539, 0.9281, 0.1534], ["O", "2i", 0.2584, 0.5613, 0.3861], ["O", "2i", 0.2703, 0.1858, 0.7606], ["O", "2i", 0.4499, 0.2605, 0.2822]], "relaxed_in": "r²SCAN", "starting_structure": "a measured one from the Crystallography Open Database", "slab": {"atoms": 126, "thickness_A": 20.2, "surface_cell": {"a": 8.93, "b": 10.38, "gamma": 113.7}}}, "ground_state": {"method": "r²SCAN", "program": "dft", "energy_above_hull_meV_per_atom": 0, "magnetic_order": "antiferromagnetic"}, "notes_on_the_results": {"notes": ["The remaining notes are on the crystal's structure and ground state.", "Without a U, the gap in r²SCAN of a compound with moments on an open d shell can be several times too narrow."]}, "run_times": {"this_property": ["The learned potential PET-OMat, first guess at the structure, which DFT may not use (42 atoms): 14 s on 4 vCPUs (Intel Xeon).", "The learned potential PET-OMat, screening and relaxations of candidate slabs, 4 runs: from 2.6 min (at most 96 atoms, 1 face) to 15 min (at most 200 atoms, 9 faces) on 16 vCPUs (AMD EPYC), summing to 31 min.", "r²SCAN relaxation in a fixed cell, 8 runs (spin-polarised, cell with vacuum): from 2.3 min (84 atoms, 4 k-points, 7 steps) to 21 min (126 atoms, 9 k-points, 8 steps) on 16 vCPUs (Intel Xeon), summing to 51 min.", "r²SCAN single point, 16 runs (spin-polarised): from 25 s (42 atoms, 36 k-points) to 11 min (126 atoms, 12 k-points, cell with vacuum) on 16 vCPUs, summing to 45 min.", "r²SCAN single point with band energies, 5 runs (spin-polarised): from 26 s (42 atoms, 18 k-points, bands at 1 k-point) to 19 min (126 atoms, 12 k-points, bands at 14 k-points, cell with vacuum) on 16 vCPUs (Intel Xeon), summing to 46 min.", "HSE06 single point with band energies (42 atoms, 18 k-points, bands at 6 k-points, spin-polarised): 1.7 min on 32 vCPUs (Intel Xeon).", "HSE06 single point, 4 runs (84 atoms, 4 k-points, spin-polarised, cell with vacuum): 7.1 to 11 min each on 16 vCPUs (Intel Xeon), summing to 36 min.", "Together these used 56 vCPU-hours.", "These runs were for 4 cuts of its faces together."]}}